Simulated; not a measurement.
{"formula": "Mn2SiO4", "space_group": "Pnma", "property": "relaxed structure and ground state", "method": {"name": "PBEsol", "program": "dft", "in_general": "The crystal is relaxed with density functional theory in a plane-wave PAW code, using PBEsol, a GGA functional, with spin. DFT starts from a learned potential's guess (PET-MAD or PET-OMat) where that lies near the starting structure, and from the starting structure too where the guess goes far. A few collinear magnetic orders are tried wherever a moment survives, and the relaxation keeps the starting symmetry unless such an order lowers it. All this is at 0 K, for perfectly ordered crystals, without zero-point energy, spin–orbit coupling, a Hubbard U or long-range dispersion forces."}, "values": {"volume_Å3_per_atom": 11.29, "density_g_per_cm3": 4.24, "formation_energy_eV_per_atom": -1.922, "band_gap_eV": 1.19, "least_direct_gap_eV": 1.26, "magnetic_order": "antiferromagnetic", "net_spin_moment_μB_per_formula_unit": 0.0, "largest_atomic_spin_moment_μB": 4.08}, "structure": {"cell": {"a": 10.439, "b": 6.209, "c": 4.876}, "sites": [["Mn", "4a", 0, 0, 0], ["Mn", "4c", 0.2171, 0.25, 0.4814], ["Si", "4c", 0.4029, 0.25, 0.9261], ["O", "4c", 0.0495, 0.25, 0.7121], ["O", "4c", 0.4055, 0.25, 0.2601], ["O", "8d", 0.165, 0.5379, 0.2832]], "relaxed_in": "PBEsol", "starting_structure": "a measured one from the Crystallography Open Database", "before_relaxation": {"space_group": "Pnma", "cell": {"a": 10.6, "b": 6.258, "c": 4.903}, "sites": [["Mn", "4a", 0, 0, 0], ["Mn", "4c", 0.2197, 0.25, 0.488], ["Si", "4c", 0.4034, 0.25, 0.9275], ["O", "4c", 0.044, 0.25, 0.711], ["O", "4c", 0.4069, 0.25, 0.2577], ["O", "8d", 0.1636, 0.5417, 0.2874]]}}, "measured": ["Measured at an unlisted temperature: a = 10.600 Å, b = 6.258 Å and c = 4.903 Å (Yamazaki and Toraya, Journal of Applied Crystallography, 1999; COD 9015849). The relaxed volume is 2.8% smaller. In the measured cell, the relaxed fractional coordinates put every atom within 0.06 Å of its measured place."], "notes_on_the_results": {"notes": ["Relaxed Mn₂SiO₄: space group Pnma, 28 atoms in the primitive cell, 11.29 Å³ per atom, 4.24 g/cm³", "Neighbours: Mn1 has 6 O (2 at 2.16, 2 at 2.18 and 2 at 2.22 Å) [MnO₆ octahedron, angles 73 to 107°]. Mn2 has 6 O at 2.08 to 2.33 Å [MnO₆ octahedron, uneven bonds, angles 69 to 116°]. Si has 4 O (1 at 1.63, 2 at 1.65 and 1 at 1.67 Å) [SiO₄ tetrahedron, angles 103 to 115°]. O1 has 1 Si at 1.67 Å and 3 Mn (1 at 2.08 and 2 at 2.16 Å). O2 has 1 Si at 1.63 Å and 3 Mn (2 at 2.18 and 1 at 2.24 Å). O3 has 1 Si at 1.65 Å and 3 Mn (1 at 2.10, 1 at 2.22 and 1 at 2.33 Å). The shortest Mn–Si distance is 2.78 Å, Mn–Mn 3.10 Å and Si–Si 3.78 Å.", "Formation energy: −1.922 eV per atom, from α-Mn (space group I-43m, taken as ferrimagnetic, unlike the real metal), Si (space group Fd-3m) and O₂ molecules.", "Magnetism: antiferromagnetic, with no net moment. Spins are parallel out to 3.34 Å, and opposed in all of the Mn1–Mn2 pairs at 3.61 Å and in all at 3.73 Å. The spins form alternating (001) layers, 2.4 Å apart. The moments within atomic spheres, whose radii are about 0.4 of each atom's shortest bond and so grow with it, are Mn1 ±4.08, Mn2 ±4.00, O1 ±0.04, O2 ±0.08 μB.", "This is the lowest state found from 38 collinear starts. On the structure relaxed from parallel spins, rougher runs with fewer k-points give the states these energies in meV per Mn, by the share of pairs that are opposed: this order (none of Mn1–Mn1 at 3.11 Å and all of Mn1–Mn2 at 3.66 Å), −75; all of Mn1–Mn1 at 3.11 Å, half of Mn1–Mn2 at 3.66 Å, all of Mn1–Mn1 at 5.79 Å and all at 5.81 Å, −74; all of Mn1–Mn1 at 3.11 Å, half of Mn1–Mn2 at 3.66 Å, all of Mn1–Mn1 at 5.79 Å and none at 5.81 Å, −73; parallel, 0. With each relaxed and with the full k-points, this state lies 81 meV per Mn below parallel spins. The list leaves out further states, from −73 up.", "By our own fit to the orders' energies, the Mn1–Mn1 pairs at 3.11 Å favour opposed spins, yet this order has them parallel. So a non-collinear order, which this search leaves out, is likely to be lower.", "Band gap (PBEsol): 1.19 eV, indirect, from the zone-boundary point k = (0, 0, 0.5) to Γ. The least direct gap is 1.26 eV, at Γ. Here k is in the reciprocal axes of the conventional cell."]}, "run_times": {"this_calculation": ["The learned potential PET-OMat, first guess at the structure, which DFT may not use (28 atoms): 11 s on 4 vCPUs (Intel Xeon).", "PBEsol single point, 22 runs (28 atoms, spin-polarised): from 19 s to 91 s (both of those: 40 k-points, light settings) on 4 vCPUs, summing to 15 min.", "PBEsol single point, 22 runs (spin-polarised): from 7 s (28 atoms, 40 k-points, light settings) to 26 s (28 atoms, 120 k-points) on 16 vCPUs, summing to 5.5 min.", "PBEsol relaxation, 3 runs (28 atoms, spin-polarised): from 37 s (36 k-points, 7 steps) to 1.7 min (36 k-points, 10 steps) on 16 vCPUs (AMD EPYC), summing to 3.1 min.", "PBEsol single point with band energies, 2 runs (28 atoms, 120 k-points, spin-polarised): 27 s (bands at 93 k-points) and 42 s (bands at 11 k-points) on 16 vCPUs.", "Together these used 3.6 vCPU-hours."]}}